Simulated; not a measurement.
{"formula": "C8H5F3O2", "space_group": "P2_1/c", "property": "relaxed structure and formation energy", "method": {"name": "r²SCAN+rVV10", "program": "dft", "known_error": "On molecular and organic crystals with hydrogen in our tests, none with a Hubbard U, it put 14 formation energies 0.1 eV per atom below their measured enthalpies, and made volumes 5% too small, on average. Its competing phases and elements may have used any of our builds. Put on one zero, their energies agreed within 0.13 meV per atom in nine of ten, but about one magnetic run in fifty ended in another state."}, "notes": ["The hull is built from a list of measured and predicted phases of these elements, in the same method. Most of those were relaxed by a learned potential and then loosely by DFT, which in a few left the potential's cell as it was.", "The formation energy leaves out zero-point energy, which matters with so much hydrogen.", "The cohesive energy is relative to free atoms, and not to free molecules.", "An organic compound can lie far above the hull and still keep, since its bonds change only over high barriers.", "The groups are judged by their atoms' distances, and leave out bonds to metals.", "A label such as C1 counts that element's sites, in the structure's order.", "The formation energy is relative to graphite, H₂ molecules, O₂ molecules and F₂ molecules.", "Our list of phases has no other structure of this formula, so none was compared.", "In a crystal of molecules, the gap in r²SCAN+rVV10 was typically 35 to 45% narrower than by G₀W₀ in our tests."], "values": {"formation_energy_eV_per_atom": -0.644, "energy_above_hull_meV_per_atom": 226, "cohesive_energy_eV_per_atom": 5.18, "band_gap_eV": 3.7, "gap_is_direct": false, "least_direct_gap_eV": 3.79, "density_g_per_cm3": 1.8, "volume_Å3_per_atom": 9.73, "magnetic_order": "none", "covalent_groups_of_non_metals_per_formula_unit": {"C8H5F3O2": 1}, "dimensions_of_bonding": 0, "is_polar": false, "nearest_neighbours_Å": {"H–O": 1.01, "C–H": 1.08, "C–O": 1.23, "C–F": 1.35, "C–C": 1.39}, "neighbours": {"C1, C2, C3 and C4": "1 H at 1.08 Å and 2 C at 1.39 to 1.40 Å (C–C–C 119 to 122°)", "C5 and C7": "3 C at 1.39 to 1.51 Å", "C6": "2 O at 1.23 and 1.31 Å (123° apart) and 1 C at 1.48 Å", "C8": "3 F at 1.35 Å and 1 C at 1.51 Å", "H1, H2, H4 and H5": "1 C at 1.08 Å", "H3": "1 O at 1.01 Å, facing 1 O at 1.59 Å (O–H···O 174°)", "O1": "1 C at 1.23 Å", "O2": "1 H at 1.01 Å and 1 C at 1.31 Å", "F1, F2 and F3": "1 C at 1.35 Å"}, "lowest_mixture_of_other_formulas": [{"formula": "C", "share_of_atoms": 0.417}, {"formula": "(H3O)(HF)3F", "space_group": "P-1", "share_of_atoms": 0.306, "formation_energy_eV_per_atom": -1.541, "structure_is_from": "the Materials Project"}, {"formula": "(H3O)(HF)F", "space_group": "P2_1/c", "share_of_atoms": 0.194, "formation_energy_eV_per_atom": -1.46, "structure_is_from": "the Materials Project"}, {"formula": "CO2", "space_group": "Pa-3", "share_of_atoms": 0.083, "formation_energy_eV_per_atom": -1.384, "structure_is_from": "the Materials Project"}], "energy_above_that_mixture_meV_per_atom": 226}, "structure": {"cell": {"a": 4.681, "b": 20.264, "c": 7.784, "beta": 108.5}, "sites": [["C", "4e", -0.0182, 0.1038, 0.4887], ["C", "4e", 0.0124, 0.1751, 0.7408], ["C", "4e", 0.1322, 0.6557, 0.937], ["C", "4e", 0.2373, 0.071, 0.594], ["C", "4e", 0.2695, 0.1426, 0.8472], ["C", "4e", 0.3501, 0.5494, 0.6235], ["C", "4e", 0.3835, 0.089, 0.7736], ["C", "4e", 0.4158, 0.169, 0.0362], ["H", "4e", 0.0733, 0.7167, 0.7037], ["H", "4e", 0.1277, 0.5887, 0.15], ["H", "4e", 0.0612, 0.0134, 0.1483], ["H", "4e", 0.3332, 0.6816, 0.0164], ["H", "4e", 0.3248, 0.0302, 0.5367], ["O", "4e", 0.24, 0.5511, 0.4573], ["O", "4e", 0.2439, 0.5116, 0.7259], ["F", "4e", 0.2864, 0.6801, 0.4254], ["F", "4e", 0.2975, 0.2278, 0.0596], ["F", "4e", 0.3779, 0.129, 0.1654]], "relaxed_in": "r²SCAN+rVV10", "before_relaxation": {"source": "a measured one from the Crystallography Open Database", "space_group": "P2_1/c", "cell": {"a": 4.882, "b": 20.695, "c": 7.97, "beta": 109.54}, "sites": [["C", "4e", 0.0102, 0.1029, 0.4925], ["C", "4e", 0.0485, 0.1739, 0.7361], ["C", "4e", 0.0954, 0.6542, 0.9374], ["C", "4e", 0.2571, 0.0709, 0.5963], ["C", "4e", 0.2956, 0.1421, 0.8418], ["C", "4e", 0.339, 0.55, 0.6245], ["C", "4e", 0.4025, 0.0889, 0.772], ["C", "4e", 0.4405, 0.168, 0.0273], ["H", "4e", 0.0234, 0.7097, 0.7167], ["H", "4e", 0.0863, 0.5897, 0.1268], ["H", "4e", 0.0956, 0.008, 0.1603], ["H", "4e", 0.2664, 0.6761, 0.0078], ["H", "4e", 0.3292, 0.0357, 0.5467], ["O", "4e", 0.2342, 0.5506, 0.4632], ["O", "4e", 0.2369, 0.5137, 0.725], ["F", "4e", 0.2743, 0.6786, 0.4341], ["F", "4e", 0.329, 0.2254, 0.049], ["F", "4e", 0.4086, 0.1297, 0.1539]]}}, "measured": ["Measured at 200 K: a = 4.882 Å, b = 20.695 Å, c = 7.970 Å and β = 109.54° (Betz and Gerber, Acta Crystallographica E, 2011; COD 2229648). The relaxed volume is 7.7% smaller. In the measured cell, the relaxed fractional coordinates put every atom but H within 0.21 Å of its measured place, and every H within 0.33 Å. A measured place of H is often rough, above all where it was found with X-rays, which hardly see H and put it too near the atom that it is bonded to."], "notes_on_the_results": {"notes": ["DFT reaches this structure both by itself and after a learned potential has taken the relaxation's first steps. No distortion of lower symmetry was looked for, except any that an order of spins or orbitals brings, so the crystal may be unstable against one.", "Its volume ends 8% smaller than in the measured structure from which it began. The calculation leaves out thermal and zero-point expansion.", "The strongest bonds, judged by their lengths, form separate C₈H₅O₂F₃ groups, and the shortest contact between those is H–O at 1.59 Å. Between atoms other than H it is O–O at 2.59 Å.", "No moments survive from a start with parallel spins.", "The band gap is indirect, from the zone-boundary point k = (0.5, 0, 0) to a point near k = (0.02, 0, 0.31). The least direct gap lies at the zone-boundary point k = (0.5, 0, 0). Here k is in the reciprocal axes of the conventional cell."]}, "run_times": {"relaxation_and_ground_state": ["The learned potential PET-MAD, first guess at the structure, which DFT may not use (72 atoms): 43 s on 4 vCPUs (AMD EPYC).", "r²SCAN+rVV10 single point, 2 runs (72 atoms, 18 k-points, spin-polarised): 27 to 28 s each on 16 vCPUs (Intel Xeon).", "r²SCAN+rVV10 relaxation, 4 runs (72 atoms): from 10 s (12 k-points, 4 steps) to 50 s (18 k-points, 13 steps) on 16 vCPUs, summing to 1.9 min.", "r²SCAN+rVV10 single point with band energies, 2 runs (72 atoms, 18 k-points): 38 s (bands at 53 k-points) and 64 s (bands at 37 k-points) on 16 vCPUs (Intel Xeon).", "Together these used 75 vCPU-minutes."]}}